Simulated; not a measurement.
{"formula": "ScNi", "space_group": "Pm-3m", "property": "relaxed structure and ground state", "method": {"name": "LAK", "program": "VASP 6.6.1", "in_general": "The crystal is relaxed with density functional theory in VASP, a plane-wave PAW code, using LAK, a meta-GGA functional, with spin. DFT starts from a learned potential's guess (PET-MAD or PET-OMat) where that lies near the starting structure, and from the starting structure too where the guess goes far. A few collinear magnetic orders are tried wherever a moment survives, and the relaxation keeps the starting symmetry unless such an order lowers it. All this is at 0 K, for perfectly ordered crystals, without zero-point energy, spin–orbit coupling, a Hubbard U or long-range dispersion forces. VASP gives the energies, forces and stresses, and our own optimiser moves the atoms and the cell, with the stress corrected for the finite cutoff."}, "values": {"volume_Å3_per_atom": 16.24, "density_g_per_cm3": 5.3, "formation_energy_eV_per_atom": -0.387, "band_gap_eV": 0.0, "magnetic_order": "none"}, "structure": {"cell": {"a": 3.19}, "sites": [["Sc", "1a", 0, 0, 0], ["Ni", "1b", 0.5, 0.5, 0.5]], "relaxed_in": "LAK", "starting_structure": "a measured one from the Crystallography Open Database", "before_relaxation": {"space_group": "Pm-3m", "cell": {"a": 3.171}, "sites": [["Sc", "1a", 0, 0, 0], ["Ni", "1b", 0.5, 0.5, 0.5]]}}, "measured": ["Measured at an unlisted temperature: a = 3.171 Å (Transactions of the Metallurgical Society of AIME 224, 1082, 1962; COD 1523178). The relaxed volume is 1.8% larger."], "notes_on_the_results": {"notes": ["Relaxed ScNi: space group Pm-3m, 2 atoms in the primitive cell, 16.24 Å³ per atom, 5.30 g/cm³", "Neighbours: Sc has 8 Ni at 2.76 Å and 6 Sc at 3.19 Å. Ni has 8 Sc at 2.76 Å and 6 Ni at 3.19 Å.", "Formation energy: −0.387 eV per atom, from hcp Sc (space group P6_3/mmc, ferromagnetic in LAK, unlike the real metal) and ferromagnetic fcc Ni (space group Fm-3m).", "Magnetism: no moments. Weak ones appear on a coarse mesh of k-points, but not on the finest.", "Band gap (LAK): none, so it is a metal. The density of states at the Fermi level, averaged over about 0.1 eV, is 0.68 per eV per atom."]}, "run_times": {"this_calculation": ["VASP, LAK single point, 11 runs (light settings): from 34 s (2 atoms, 128 k-points, spin-polarised) to 7.2 min (4 atoms, 864 k-points, spin-polarised) on 4 vCPUs, summing to 31 min.", "The learned potential PET-OMat, finite-difference Hessian to precondition DFT's relaxation, 8 runs: from 7 s to 10 s (both of those: 2 atoms) on 4 vCPUs (AMD EPYC), summing to 71 s.", "VASP, LAK relaxation, 4 runs (2 atoms): from 2.2 min (1,458 k-points, 3 steps) to 8.9 min (1,458 k-points, spin-polarised, 4 steps) on 4 vCPUs, summing to 22 min.", "VASP, LAK relaxation, 4 runs (spin-polarised, 3 steps): from 2.9 min to 3.6 min (both of those: 4 atoms, 294 k-points) on 16 vCPUs, summing to 13 min.", "VASP, LAK single point with band energies (2 atoms, 1,372 k-points, bands at 140 k-points): 99 s on 4 vCPUs (AMD EPYC).", "Together these used 7.3 vCPU-hours."]}}